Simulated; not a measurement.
{"material": "Fm-3m ThP(100) on Pm-3m NbIr₃(100)", "family": "joints between two conductors", "design": {"substrate": "NbIr3", "film": "ThP", "fit": 1}, "method": "One abrupt interface between two stoichiometric slabs in vacuum, at 0 K, with the film strained to the substrate. Indices are on the axes of each space group's standard setting. Each crystal was relaxed beforehand in r²SCAN+rVV10 in VASP. The learned potential PET-MAD ranked its faces and endings, and with D3 chose the arrangement, and but for magnetic metals and some other magnets set the film's thinning and inner displacements and each slab's far face, which DFT holds as they are. r²SCAN+rVV10 in our DFT code (PAW, 480 eV, dipole correction) relaxed up to 6 Å on each side of the interface, and the same atoms of each slab alone, for up to three pairs of endings. The values are those of the pair with the highest work of separation less the cost of its two cuts, which is the potential's less what the bare slabs gain in DFT.", "check_against_measurements": {"summary": "The works were compared with published values for 30 pairs. The 6 pairs of solid elements, whose values rest on estimated surface energies, were 0.27 J/m² off (root mean square), but the 24 of a metal on a carbide, nitride or boride, mostly measured as liquid drops and then raised by 28% (the median by which the solid metals' calculated surface energies exceed their liquids' measured surface tensions), were 1.3 J/m² too high on average, and their differences hardly beat predicting none (1.15 against 1.26 J/m²). The work functions of 41 faces, nearly all of elements, were 0.31 eV off, and 0.11 eV too low on average. Works between other compounds, and the distance, are unchecked. About a fifth of the library was added after this comparison: most of its magnets, ordered alloys and semimetals, every crystal of over 24 atoms, and those with Pr, Nd or a noble gas.", "properties": {"work of separation": {"bar": "missed, with an error in a change of 1.18 J/m², against a bar of 0.45 and 1.44 for predicting no change", "least_change_taken_as_resolved": "1.45 J/m²"}, "contact potential": {"bar": "missed, with an error in a change of 0.41 eV, against a bar of 0.30 and 0.82 for predicting no change", "least_change_taken_as_resolved": "0.45 eV"}}}, "warnings": ["Nothing tests how far the two crystals would react in time, or whether this interface could be grown. Other faces, endings or oxygen contents can give very different values."], "substrate": {"formula": "NbIr3", "space_group": "Pm-3m", "lattice_lengths_A": [3.888, 3.888, 3.888], "face": "(100)", "cells_in_the_ending": 1, "outer_planes_before_relaxing": "Ir₂, NbIr at 1.9 Å", "on_the_relaxed_bare_face": "each element's outermost atom lies at a depth of 0.0 Å for Ir and 1.7 Å for Nb", "bare_work_function_eV": 5.03}, "film": {"formula": "ThP", "space_group": "Fm-3m", "lattice_lengths_A": [5.854, 5.854, 5.854], "face": "(100)", "cells_in_the_ending": 1, "outer_planes_before_relaxing": "ThP, ThP at 2.9 Å", "on_the_relaxed_bare_face": "each element's outermost atom lies at a depth of 0.0 Å for P and 0.2 Å for Th", "note": "The lattice lengths are the unstrained crystal's, and the bare levels the strained film's.", "bare_work_function_eV": 2.86}, "fit": "4 cells of ThP(100) on 5 of NbIr₃(100), with [01-1] along [012], in 75.6 Å² and 92 atoms; the film is strained by +5.0% and +5.0% in the plane and −1.4% along its normal", "values": {"work_of_separation_J_per_m2": 3.96, "shortest_distance_across_A": 2.49, "contact_potential_eV": -2.17}, "standard_errors": {}, "definitions": {"work_of_separation_J_per_m2": "The energy to part the interface into two relaxed slabs, with the film still strained.", "shortest_distance_across_A": "The shortest distance between an atom of the substrate and one of the film.", "contact_potential_eV": "The film's work function less the substrate's, on the bare faces that join."}, "search": ["the learned potential PET-MAD, with D3's dispersion, relaxed 32 placings of 2 pairs of endings, and has a work of separation of 4.11 J/m² for this one", "NbIr₃ ends, before relaxing and in one cell of its face, in Ir₂, NbIr at 1.9 Å", "ThP ends, before relaxing and in one cell of its face, in ThP, ThP at 2.9 Å"], "other_endings": ["in the same DFT with NbIr₃ ending in NbIr, Ir₂ at 1.9 Å, which ranks 0.64 J/m² behind: contact potential −2.19 eV and work of separation 3.33 J/m², with a bare work function of 5.05 eV for NbIr₃ and P–Ir nearest across (its joined cell's furthest atom, of Nb, moved 0.26 Å)"], "bonding": "shortest distance across 2.49 Å (P–Ir, the film's atom first); contacts within 1.17 times their covalent radii and 0.7 Å of both atoms' shortest: P–Ir 10.6 per nm² at 2.49–2.52 Å, Th–Ir 13.2 per nm² at 2.53–2.97 Å", "structure": {"cell_A": [[3.888, 7.776, 0.0], [-7.776, 3.888, 0.0], [0.0, 0.0, 33.6]], "symbols": "Nb Ir Ir Ir Nb Ir Ir Ir Nb Ir Ir Ir Nb Ir Ir Ir Nb Ir Ir Ir Nb Ir Ir Ir Nb Ir Ir Ir Nb Ir Ir Ir Nb Ir Ir Ir Nb Ir Ir Ir Nb Ir Ir Ir Nb Ir Ir Ir Nb Ir Ir Ir Nb Ir Ir Ir Nb Ir Ir Ir Th P Th P Th P Th P Th P Th P Th P Th P Th P Th P Th P Th P Th P Th P Th P Th P", "substrate_atoms": 60, "positions_from_the_learned_potential_A": [[-3.88, 3.89, 6.52], [-1.94, 5.83, 6.54], [-3.89, 5.83, 8.41], [-1.94, 3.89, 8.41], [-3.89, 3.89, 10.42], [-1.94, 5.83, 10.37], [-3.89, 5.83, 12.33], [-1.94, 3.89, 12.29], [-3.91, 3.85, 14.26], [-1.88, 5.8, 14.27], [-3.89, 5.84, 15.94], [-1.99, 3.91, 16.21], [-3.88, 7.77, 6.52], [-1.94, 9.71, 6.54], [-3.89, 9.71, 8.41], [-1.94, 7.77, 8.41], [-3.89, 7.78, 10.42], [-1.94, 9.72, 10.37], [-3.89, 9.72, 12.31], [-1.95, 7.78, 12.31], [-3.86, 7.82, 14.26], [-1.94, 9.72, 14.34], [-3.9, 9.7, 16.2], [-1.92, 7.76, 16.2], [-7.77, 3.89, 6.52], [-5.83, 5.83, 6.54], [0.0, 1.94, 8.41], [-5.83, 3.89, 8.41], [-7.77, 3.89, 10.42], [-5.83, 5.83, 10.37], [-0.01, 1.95, 12.29], [-5.83, 3.89, 12.31], [-3.85, 11.64, 14.26], [-5.9, 5.86, 14.27], [-0.02, 1.9, 16.2], [-5.85, 3.91, 16.2], [0.01, 3.89, 6.52], [1.95, 5.83, 6.54], [0.0, 5.83, 8.41], [-5.83, 7.77, 8.41], [0.0, 3.89, 10.42], [1.94, 5.83, 10.37], [0.01, 5.83, 12.29], [1.94, 3.88, 12.29], [-0.0, 3.89, 14.37], [1.92, 5.77, 14.27], [0.02, 5.89, 16.21], [-5.78, 7.76, 16.2], [0.01, 7.77, 6.52], [-1.94, 1.94, 6.54], [0.0, 9.71, 8.41], [1.95, 7.77, 8.41], [0.0, 7.78, 10.42], [-1.94, 1.94, 10.37], [0.0, 9.71, 12.31], [1.94, 7.78, 12.33], [-0.04, 7.8, 14.26], [-1.92, 2.01, 14.27], [-3.87, 1.96, 16.2], [1.94, 7.78, 15.94], [-6.8, 4.85, 26.86], [1.94, 7.76, 27.08], [1.95, 7.78, 24.13], [-6.81, 4.86, 24.14], [-6.8, 4.86, 21.22], [1.95, 7.77, 21.3], [1.95, 7.75, 18.5], [-6.79, 4.86, 18.25], [-4.86, 8.73, 26.86], [0.0, 3.87, 27.08], [0.0, 3.89, 24.13], [-4.86, 8.74, 24.14], [-4.86, 8.74, 21.22], [0.0, 3.88, 21.27], [0.0, 3.88, 18.4], [-4.86, 8.74, 18.25], [-2.92, 2.9, 26.86], [-1.94, 9.71, 27.08], [-1.94, 9.72, 24.13], [-2.92, 2.91, 24.14], [-2.91, 2.91, 21.22], [-1.94, 9.72, 21.29], [-1.94, 9.72, 18.43], [-2.9, 2.89, 18.25], [-0.97, 6.79, 26.86], [-3.89, 5.82, 27.08], [-3.89, 5.83, 24.13], [-0.97, 6.8, 24.14], [-0.96, 6.8, 21.22], [-3.88, 5.83, 21.3], [-3.88, 5.81, 18.5], [-0.98, 6.79, 18.25]], "relaxed_positions_A": [[-3.88, 3.89, 6.52], [-1.94, 5.83, 6.54], [-3.89, 5.83, 8.41], [-1.94, 3.89, 8.41], [-3.89, 3.89, 10.42], [-1.94, 5.83, 10.37], [-3.89, 5.83, 12.32], [-1.94, 3.89, 12.3], [-3.91, 3.83, 14.3], [-1.89, 5.79, 14.26], [-3.89, 5.83, 15.96], [-1.99, 3.9, 16.2], [-3.88, 7.77, 6.52], [-1.94, 9.71, 6.54], [-3.89, 9.71, 8.41], [-1.94, 7.77, 8.41], [-3.89, 7.78, 10.42], [-1.94, 9.72, 10.37], [-3.88, 9.73, 12.31], [-1.95, 7.78, 12.31], [-3.86, 7.83, 14.3], [-1.94, 9.72, 14.31], [-3.89, 9.69, 16.22], [-1.92, 7.77, 16.22], [-7.77, 3.89, 6.52], [-5.83, 5.83, 6.54], [0.0, 1.94, 8.41], [-5.83, 3.89, 8.41], [-7.77, 3.89, 10.42], [-5.83, 5.83, 10.37], [-0.01, 1.95, 12.3], [-5.82, 3.88, 12.31], [-3.83, 11.64, 14.3], [-5.88, 5.87, 14.26], [-0.01, 1.89, 16.2], [-5.86, 3.89, 16.22], [0.01, 3.89, 6.52], [1.95, 5.83, 6.54], [0.0, 5.83, 8.41], [-5.83, 7.77, 8.41], [0.0, 3.89, 10.42], [1.94, 5.83, 10.37], [0.01, 5.83, 12.3], [1.94, 3.88, 12.3], [0.0, 3.89, 14.4], [1.91, 5.78, 14.26], [0.01, 5.88, 16.2], [-5.78, 7.76, 16.2], [0.01, 7.77, 6.52], [-1.94, 1.94, 6.54], [0.0, 9.71, 8.41], [1.95, 7.77, 8.41], [0.0, 7.78, 10.42], [-1.94, 1.94, 10.37], [-0.0, 9.71, 12.31], [1.95, 7.77, 12.32], [-0.05, 7.8, 14.3], [-1.9, 1.99, 14.26], [-3.88, 1.97, 16.22], [1.94, 7.77, 15.96], [-6.8, 4.85, 26.89], [1.95, 7.76, 27.11], [1.95, 7.77, 24.16], [-6.8, 4.85, 24.17], [-6.79, 4.86, 21.25], [1.95, 7.77, 21.32], [1.95, 7.77, 18.49], [-6.78, 4.86, 18.32], [-4.86, 8.73, 26.89], [0.0, 3.87, 27.11], [0.0, 3.89, 24.16], [-4.86, 8.74, 24.17], [-4.86, 8.75, 21.25], [0.0, 3.88, 21.3], [0.0, 3.89, 18.38], [-4.85, 8.76, 18.32], [-2.91, 2.9, 26.89], [-1.94, 9.7, 27.11], [-1.94, 9.72, 24.16], [-2.92, 2.91, 24.17], [-2.91, 2.9, 21.25], [-1.94, 9.72, 21.34], [-1.94, 9.72, 18.46], [-2.92, 2.89, 18.32], [-0.97, 6.79, 26.89], [-3.88, 5.82, 27.11], [-3.88, 5.83, 24.16], [-0.97, 6.8, 24.17], [-0.98, 6.8, 21.25], [-3.89, 5.83, 21.32], [-3.89, 5.83, 18.49], [-0.99, 6.8, 18.32]], "largest_force_eV_per_A": 0.052}, "run_times": ["structure search with the learned potential PET-MAD and D3 (92 atoms): 160 s on 16 vCPUs (AMD EPYC).", "r²SCAN+rVV10 relaxation of a slab in our DFT code, 5 runs (32 to 92 atoms): 34 to 358 s each on 16 vCPUs (AMD EPYC, Intel Xeon).", "r²SCAN+rVV10 single point of a slab in our DFT code, 5 runs (32 to 92 atoms): 60 to 337 s each on 16 vCPUs (AMD EPYC, Intel Xeon)."]}